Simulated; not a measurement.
{"formula": "CrAl10", "space_group": "Fd-3m", "property": "relaxed structure and formation energy", "method": {"name": "r²SCAN", "program": "dft", "known_error": "On magnetic metals in our tests, it missed measured formation enthalpies by 0.08 eV per atom and volumes by 2% on average. Its competing phases and elements may have used any of our builds. Put on one zero, their energies agreed within 0.13 meV per atom in nine of ten, but about one magnetic run in fifty ended in another state."}, "notes": ["A learned potential took the relaxation's first steps, and DFT finished it. No distortion of lower symmetry was looked for, except any that an order of spins or orbitals brings, so the crystal may be unstable against one.", "The hull is built from a list of measured and predicted phases of these elements, in the same method. Most of those were relaxed by a learned potential and then loosely by DFT, which in a few left the potential's cell as it was.", "In our tests the cohesive energies of 22 transition metals missed by 0.4 eV per atom on average, and a compound carries its elements' errors in proportion.", "The states at the Fermi level are averaged over about 0.1 eV.", "A label such as Al1 counts that element's sites, in the structure's order.", "The formation energy is relative to antiferromagnetic bcc Cr and fcc Al.", "Our list of phases has no other structure of this formula, so none was compared.", "r²SCAN puts the magnetic metals Cr, Fe and Co too low in energy beside many of their compounds, so one that has been made can seem unstable, most of all where that element is among its competing phases. In our tests, the formation energies of CoSb, Co₂P, Zr₂Co, HfCo₂, FeGe, FeSi and Cr₃Si lay about 0.1 to 0.2 eV per atom above measured ones, but those of Pt's alloys with Cr or Fe (CrPt₃, FePt, FePt₃ and Fe₃Pt) lay about as far below.", "r²SCAN can give a metal moments that are too large, or that the real one lacks, and can choose the wrong order."], "values": {"formation_energy_eV_per_atom": -0.022, "energy_above_hull_meV_per_atom": 51, "cohesive_energy_eV_per_atom": 3.6, "band_gap_eV": 0.0, "states_at_fermi_level_per_eV_per_atom": 0.4, "unenhanced_sommerfeld_coefficient_mJ_per_K2_per_mol_of_atoms": 0.93, "density_g_per_cm3": 2.94, "volume_Å3_per_atom": 16.5, "magnetic_order": "ferromagnetic", "kind_of_order_is_decided_in_this_method": true, "net_moment_μB_per_formula_unit": 1.14, "dimensions_of_bonding": 3, "is_polar": false, "nearest_neighbours_Å": {"Cr–Al": 2.53, "Al–Al": 2.65}, "neighbours": {"Cr": "12 Al (6 at 2.53 and 6 at 2.78 Å) [icosahedron]", "Al1": "12 Al at 3.04 Å", "Al2": "2 Cr at 2.53 Å and 10 Al (2 at 2.68, 4 at 2.78 and 4 at 2.81 Å)", "Al3": "10 Al at 2.65 to 3.04 Å and 1 Cr at 2.78 Å"}, "lowest_mixture_of_other_formulas": [{"formula": "Al", "share_of_atoms": 0.636}, {"formula": "CrAl3", "space_group": "I4/mmm", "share_of_atoms": 0.364, "formation_energy_eV_per_atom": -0.201, "structure_is_from": "the Materials Project"}], "energy_above_that_mixture_meV_per_atom": 51}, "structure": {"origin_choice": 2, "cell": {"a": 14.267}, "sites": [["Cr", "16c", 0, 0, 0], ["Al", "16d", 0.5, 0.5, 0.5], ["Al", "48f", 0.263, 0.125, 0.125], ["Al", "96g", 0.0594, 0.0594, 0.8239]], "relaxed_in": "r²SCAN", "before_relaxation": {"source": "a guess, made by putting other elements into another crystal's structure, and relaxing or resizing it with learned potentials", "space_group": "Fd-3m", "origin_choice": 2, "cell": {"a": 14.277}, "sites": [["Cr", "16c", 0, 0, 0], ["Al", "16d", 0.5, 0.5, 0.5], ["Al", "48f", 0.2627, 0.125, 0.125], ["Al", "96g", 0.0593, 0.0593, 0.8239]]}}, "notes_on_the_results": {"notes": ["The relaxed crystal is itself among the listed phases, one built by analogy with a form of VAl₁₀."]}, "run_times": {"relaxation_and_ground_state": ["The learned potential PET-OMat, first guess at the structure, which DFT may not use (44 atoms): 9 s on 4 vCPUs (AMD EPYC).", "r²SCAN single point (44 atoms, 16 k-points, spin-polarised): 16 s on 4 vCPUs (AMD EPYC).", "r²SCAN single point, 8 runs (light settings): from 7 s (44 atoms, 4×4×4 k-mesh) to 34 s (88 atoms, 32 k-points, spin-polarised) on 16 vCPUs (AMD EPYC), summing to 2.9 min.", "r²SCAN relaxation, 9 runs (spin-polarised): from 21 s (44 atoms, 4×4×4 k-mesh, 5 steps) to 2.8 min (88 atoms, 64 k-points, 3 steps) on 16 vCPUs (AMD EPYC), summing to 13 min.", "r²SCAN single point with band energies (44 atoms, 128 k-points, bands at 32 k-points, spin-polarised): 34 s on 16 vCPUs (AMD EPYC).", "Together these used 4.4 vCPU-hours."]}}